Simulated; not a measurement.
{"formula": "LiMgAlF6", "space_group": "P321", "property": "relaxed structure and formation energy", "method": {"name": "r²SCAN", "program": "dft", "known_error": "On oxides and halides in our tests, it missed measured formation enthalpies by 0.07 eV per atom and volumes by 1% on average. Its competing phases and elements may have used any of our builds. Put on one zero, their energies agreed within 0.13 meV per atom in nine of ten, but about one magnetic run in fifty ended in another state."}, "notes": ["A learned potential took the relaxation's first steps, and DFT finished it. No distortion of lower symmetry was looked for, except any that an order of spins or orbitals brings, so the crystal may be unstable against one.", "The hull is built from a list of measured and predicted phases of these elements, in the same method. Most of those were relaxed by a learned potential and then loosely by DFT, which in a few left the potential's cell as it was.", "A label such as Al1 counts that element's sites, in the structure's order.", "The formation energy is relative to bcc Li, hcp Mg, fcc Al and F₂ molecules.", "Our list of phases has no other structure of this formula, so none was compared.", "The gap of a halide in r²SCAN is typically 25 to 35% too narrow, by our tests."], "structure": {"cell": {"a": 8.298, "c": 4.508}, "sites": [["Li", "3e", 0.298, 0, 0], ["Mg", "3f", 0.6404, 0, 0.5], ["Al", "1b", 0, 0, 0.5], ["Al", "2d", "1/3", "2/3", 0.0048], ["F", "6g", 0.0959, 0.8862, 0.2801], ["F", "6g", 0.1268, 0.5516, 0.2332], ["F", "6g", 0.2189, 0.7595, 0.7784]], "relaxed_in": "r²SCAN", "before_relaxation": {"source": "a calculated one from the Materials Project", "space_group": "P321", "cell": {"a": 8.46, "c": 4.575}, "sites": [["Li", "3e", 0.3004, 0, 0], ["Mg", "3f", 0.6424, 0, 0.5], ["Al", "1b", 0, 0, 0.5], ["Al", "2d", "1/3", "2/3", 0.0057], ["F", "6g", 0.0959, 0.8873, 0.2822], ["F", "6g", 0.1278, 0.5559, 0.2333], ["F", "6g", 0.219, 0.7585, 0.7805]]}}, "values": {"formation_energy_eV_per_atom": -3.724, "energy_above_hull_meV_per_atom": 0, "cohesive_energy_eV_per_atom": 5.07, "band_gap_eV": 8.96, "gap_is_direct": false, "least_direct_gap_eV": 8.97, "density_g_per_cm3": 3.19, "volume_Å3_per_atom": 9.96, "magnetic_order": "none", "dimensions_of_bonding": 3, "is_polar": false, "nearest_neighbours_Å": {"Al–F": 1.81, "Li–F": 1.93, "Mg–F": 1.97}, "neighbours": {"Li": "6 F (2 at 1.93, 2 at 2.03 and 2 at 2.10 Å) [LiF₆ octahedron, angles 76 to 103°]", "Mg": "6 F (2 at 1.97, 2 at 2.01 and 2 at 2.04 Å) [MgF₆ octahedron, angles 73 to 100°]", "Al1 and Al2": "6 F at 1.81 Å [AlF₆ octahedron, angles 84 to 93°]", "F1, F2 and F3": "1 Al at 1.81 Å, 1 Li at 1.93 to 2.10 Å and 1 Mg at 1.97 to 2.04 Å"}, "shortest_distances_of_other_pairs_Å": {"Li–Al": 2.92, "Mg–Al": 2.98, "Li–Mg": 3.57}, "lowest_mixture_of_other_formulas": [{"formula": "Li3AlF6", "space_group": "C2/c", "share_of_atoms": 0.37, "formation_energy_eV_per_atom": -3.476, "structure_is_from": "the Materials Project"}, {"formula": "MgF2", "space_group": "P4_2/mnm", "share_of_atoms": 0.333, "formation_energy_eV_per_atom": -3.835, "structure_is_from": "the Materials Project"}, {"formula": "AlF3", "space_group": "R-3c", "share_of_atoms": 0.296, "formation_energy_eV_per_atom": -3.87, "structure_is_from": "the Materials Project"}], "energy_above_that_mixture_meV_per_atom": -12}, "notes_on_the_results": {"notes": ["Through its 6 F, Li shares edges with 2 Al, and corners with 6 Mg and 2 Al. Through its 6 F, Mg shares an edge with 1 Al, and corners with 6 Li and 4 Al. Through its 6 F, Al1 shares edges with 3 Mg, and corners with 6 Li. Through its 6 F, Al2 shares edges with 3 Li, and corners with 6 Mg.", "The relaxed crystal is itself among the listed phases, one from the Materials Project, and the Materials Project or the COD lists a sample in its space group.", "No moments survive from a start with parallel spins.", "The band gap is indirect, from a point near k = (0.03, 0, 0.19) to Γ. At their nearest, the two edges' k-points lie 0.27 Å⁻¹ apart. The least direct gap lies at Γ. Here k is in the reciprocal axes of the conventional cell."]}, "run_times": {"relaxation_and_ground_state": ["r²SCAN single point (27 atoms, 36 k-points, spin-polarised): 18 s on 4 vCPUs (AMD EPYC).", "r²SCAN single point (27 atoms, 180 k-points): 10 s on 16 vCPUs (AMD EPYC).", "r²SCAN relaxation (27 atoms, 36 k-points, 4 steps): 7 s on 16 vCPUs (AMD EPYC).", "r²SCAN single point with band energies (27 atoms, 36 k-points, bands at 55 k-points): 11 s on 16 vCPUs (AMD EPYC).", "r²SCAN single point with band energies (27 atoms, 36 k-points, bands at 15 k-points): 14 s on 4 vCPUs (AMD EPYC).", "Together these used 9.6 vCPU-minutes."]}}